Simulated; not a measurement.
{"formula": "MgPt5", "space_group": "Cmmm", "property": "orbital make-up of the electronic states", "method": {"name": "r²SCAN, with Löwdin's projections of the states", "program": "our DFT code", "known_error": "In our tests on 61 crystals, our DFT code and VASP agreed within 0.05 eV on a centre and 1 point on a share nine times in ten, but another choice of orbitals often changes a share by 10 to 60% of itself, and typically moves a centre by 0.1 eV, or by 0.3 for an early metal's d and 0.7 for a metal's p."}, "notes": ["Our DFT code projects the states on free atoms' orbitals, made orthogonal by Löwdin's method, and our own script averages over energy, so counts and shares are approximate.", "A shell's centre is the mean energy of the middle 80% of its filled states, over all its element's atoms, and its marks are the means around their 10% and 90% points. Its count includes its share of the bonds, so a formally empty shell has one too.", "Energies are from the Fermi level, and states are counted down to −12 eV. A shell may have gaps between its marks, so its centre is a mean and needn't be a level. Weight in a distant band can pull a mark far out, and the centre too.", "Densities of states are of both spins, and are converged to about 5%, except beside narrow peaks and in dips. Those at the Fermi level are averaged over about 0.1 eV, so beside a steep edge they take in its tail.", "The rest of the states lies in shells that aren't named, such as most elements' outer s, or in no orbital, as between the atoms. Most metals' empty p shells aren't projected on, so their neighbours' counts and shares take in part of that weight.", "These states are calculated without spin–orbit coupling, which would split Pt 5d."], "structure": {"cell": {"a": 3.934, "b": 11.9, "c": 3.895}, "sites": [["Mg", "2a", 0, 0, 0], ["Pt", "2c", 0.5, 0, 0.5], ["Pt", "4i", 0, 0.3388, 0], ["Pt", "4j", 0, 0.1685, 0.5]], "relaxed_in": "r²SCAN", "starting_structure": "a calculated one from the Alexandria database"}, "values": {"filled_shells": {"Pt 5d": {"electrons_per_atom": 9.0, "centre_eV": -3.37, "lower_mark_eV": -5.9, "upper_mark_eV": -0.9}}, "states_at_the_fermi_level_per_eV_per_atom": 0.74, "mean_states_per_eV_per_atom_in_ranges_from_the_fermi_level": {"−1.5 to 0 eV": 1.05, "−0.3 to 0 eV": 0.66, "0 to 0.3 eV": 0.87, "0 to 1.5 eV": 0.44}, "shares_at_the_fermi_level_percent": {"Pt 5d": 90, "the rest": 10}, "states_at_the_fermi_level_per_eV_per_atom_of_its_element": {"Pt 5d": 0.8}}, "ground_state": {"method": "r²SCAN", "program": "our DFT code", "energy_above_hull_meV_per_atom": 1, "magnetic_order": "none"}, "notes_on_the_results": {"notes": ["Within 1.5 eV of the Fermi level the density of states, per eV and atom and averaged over about 0.1 eV, is highest (1.52) at the lower end of that range. Within 1.5 eV of the Fermi level it is lowest (0.21) at the upper end of that range."]}, "run_times": {"this_property": ["Our DFT code, r²SCAN single point with density of states (6 atoms, 900 k-points, 5,508-point k-mesh for the density of states): 23 s on 16 vCPUs (AMD EPYC)."]}}